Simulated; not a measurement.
{"formula": "HgInSI", "space_group": "P3m1", "property": "effective masses", "method": {"name": "r²SCAN+rVV10 without spin–orbit coupling or phonons, as the bare bands' conductivity masses, averaged over each edge's carriers at 300 K", "program": "The DFT code and BoltzTraP2 26.3.1", "known_error": "In our tests against HSE06 with spin–orbit coupling, r²SCAN's mean masses were 8% off for the electrons of 12 semiconductors and 13% off for the holes of nine, which were mostly too light."}, "notes": ["A carrier's mass is the harmonic mean over directions.", "The distance to the next band is the least at one k-point, among the states within 0.1 eV of the edge.", "Spin–orbit coupling on its heavy atoms can change the masses markedly.", "The remaining notes are on the crystal's structure and ground state.", "Without spin–orbit coupling, a narrow gap in r²SCAN+rVV10 of a compound of Sb, Te, Hg or Tl can be too wide as well as too narrow.", "With spin–orbit coupling a gap in r²SCAN+rVV10 is usually too narrow, so it needn't be nearer the real one than the gap without."], "structure": {"cell": {"a": 4.007, "c": 8.823}, "sites": [["Hg", "1a", 0, 0, 0], ["In", "1a", 0, 0, 0.3009], ["S", "1b", "1/3", "2/3", 0.4233], ["I", "1c", "2/3", "1/3", 0.7892]], "relaxed_in": "r²SCAN+rVV10", "starting_structure": "a calculated one from the Alexandria database"}, "values": {"electron_mass_mₑ": 0.17, "electron_masses_by_direction_mₑ": {"in the ab plane": 0.18, "along c": 0.16}, "electron_density_of_states_mass_mₑ": 0.17, "effective_density_of_conduction_states_at_300_K_per_cm3": 1.7e+18, "conduction_bottom_at": "A", "distance_to_the_next_conduction_band_eV": 2.85, "hole_mass_mₑ": 0.68, "hole_masses_by_direction_mₑ": {"in the ab plane": 2.5, "along c": 0.28}, "hole_density_of_states_mass_mₑ": 1.9, "effective_density_of_valence_states_at_300_K_per_cm3": 6.6e+19, "valence_top_at": "A", "distance_to_the_next_valence_band_eV": 0.0}, "ground_state": {"method": "r²SCAN+rVV10", "program": "dft", "energy_above_hull_meV_per_atom": 52, "magnetic_order": "none"}, "run_times": {"this_property": ["r²SCAN+rVV10 single point with band energies, 7 runs (4 atoms, 72 k-points): from 5 s (bands at 26 k-points) to 19 s (bands at 320 k-points) on 4 vCPUs (Intel Xeon), summing to 83 s.", "BoltzTraP2, band interpolation and Boltzmann transport (4 atoms, 4 bands, 491 irreducible k-points): 44 s on 4 vCPUs (AMD EPYC).", "Together these used 8.5 vCPU-minutes."]}}